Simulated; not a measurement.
{"formula": "Ba2P6O17", "space_group": "P2_1/c", "property": "Bader charges", "method": {"name": "r²SCAN, with Bader's analysis of the density", "program": "our DFT code", "known_error": "In our tests on over 100 crystals, our DFT code's and VASP's mean charges of an element differed by 0.01 e in the median, and by about 0.3 e at most, in perchlorates, where our DFT code's match a calculation with all the electrons."}, "notes": ["Sites are numbered by element in the order of the structure's list, and are given only where an element's atoms differ by 0.05 e or more.", "A Bader charge is not an oxidation state: in a salt it's usually smaller, and in an alloy it also counts how the atoms share the space.", "Our own script averages the atoms' charges, and gives any maximum of the density on a bond between two like atoms of a non-metal or metalloid to those atoms.", "The remaining notes are on the crystal's structure and ground state.", "The gap in r²SCAN is typically 20 to 30% too narrow, by our tests."], "structure": {"cell": {"a": 6.47, "b": 18.631, "c": 8.001, "beta": 109.55}, "sites": [["Ba", "4e", 0.4178, 0.0773, 0.6536], ["P", "4e", 0.0159, 0.0314, 0.188], ["P", "4e", 0.158, 0.6819, 0.0269], ["P", "4e", 0.1859, 0.671, 0.4082], ["O", "2a", 0, 0, 0], ["O", "4e", 0.0139, 0.1177, 0.1495], ["O", "4e", 0.0396, 0.1364, 0.5252], ["O", "4e", 0.0712, 0.7373, 0.4605], ["O", "4e", 0.1851, 0.5126, 0.2729], ["O", "4e", 0.2408, 0.6943, 0.2401], ["O", "4e", 0.239, 0.0158, 0.3157], ["O", "4e", 0.3529, 0.6656, 0.9774], ["O", "4e", 0.3805, 0.6448, 0.5492]], "relaxed_in": "r²SCAN", "starting_structure": "a calculated one from the Alexandria database"}, "values": {"mean_charges_e": {"Ba": 1.75, "P": 3.88, "O": -1.57}, "charges_of_unlike_sites_e": {"O1": -1.64, "O2": -1.59, "O3": -1.55, "O4": -1.6, "O5": -1.56, "O6": -1.6, "O7": -1.56, "O8": -1.55, "O9": -1.54}, "mean_basin_volumes_Å3": {"Ba": 26.6, "P": 2.9, "O": 18.1}}, "ground_state": {"method": "r²SCAN", "program": "our DFT code", "energy_above_hull_meV_per_atom": 28, "magnetic_order": "none"}, "notes_on_the_results": {"notes": ["The basins leave out 17% of the cell, where the density is under 0.001 electrons per bohr³.", "The remaining notes are on the crystal's structure and ground state.", "The crystal lies 28 meV per atom above another structure of this formula, one from the Materials Project in space group P2_1."]}, "run_times": {"this_property": ["Our DFT code, r²SCAN single point with Bader charges (50 atoms, 40 k-points): 47 s on 16 vCPUs (AMD EPYC)."]}}